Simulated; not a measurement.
{"formula": "Nb3Si", "space_group": "P4_2/n", "property": "electric field gradients and quadrupole couplings", "method": {"name": "r²SCAN", "program": "dft", "known_error": "In our tests on 74 crystals, 83 quadrupole couplings of various elements lay typically 10% from the measured ones, and within 25% four times in five, though small ones can be far off."}, "notes": ["The gradients are for atoms at rest. Vzz is the tensor's principal value of largest size. A coupling is the size of eQVzz/h, for the isotope's tabulated quadrupole moment Q (Stone, IAEA, INDC(NDS)-0833, 2021). A site's number counts its element's sites in the structure's order."], "caution": "Some of these results are doubtful; see the notes after them.", "structure": {"origin_choice": 2, "cell": {"a": 10.227, "c": 5.206}, "sites": [["Nb", "8g", 0.0363, 0.5602, 0.2351], ["Nb", "8g", 0.1042, 0.2336, 0.0239], ["Nb", "8g", 0.153, 0.6652, 0.7158], ["Si", "8g", 0.0443, 0.2217, 0.5303]], "relaxed_in": "r²SCAN", "starting_structure": "a measured one from the Crystallography Open Database"}, "values": {"sites": {"Nb1": {"Vzz_1e21_V_per_m2": 2.72, "asymmetry": 0.55, "Vzz_axis": "at right angles to c", "isotope": "93Nb", "quadrupole_coupling_size_MHz": 21.1, "highest_NQR_line_MHz": 3.42}, "Nb2": {"Vzz_1e21_V_per_m2": -8.76, "asymmetry": 0.31, "Vzz_axis": "at 60° to its shortest bond (to Si)", "isotope": "93Nb", "quadrupole_coupling_size_MHz": 67.8, "highest_NQR_line_MHz": 11.2}, "Nb3": {"Vzz_1e21_V_per_m2": 8.52, "asymmetry": 0.16, "Vzz_axis": "at right angles to c", "isotope": "93Nb", "quadrupole_coupling_size_MHz": 65.9, "highest_NQR_line_MHz": 11.0}, "Si": {"Vzz_1e21_V_per_m2": 1.85, "asymmetry": 0.13}}}, "ground_state": {"method": "r²SCAN", "program": "dft", "energy_above_hull_meV_per_atom": 11, "magnetic_order": "none"}, "notes_on_the_results": {"notes": ["By Löwdin's projections, Nb1's d orbitals hold 4.30 electrons, and dxy + dx²−y² − (dxz + dyz)/2 − dz² is +0.07, with z along the axis of Vzz; Nb2's d orbitals hold 4.34 electrons, and dxy + dx²−y² − (dxz + dyz)/2 − dz² is −0.13, with z along the axis of Vzz; Nb3's d orbitals hold 4.30 electrons, and dxy + dx²−y² − (dxz + dyz)/2 − dz² is −0.10, with z along the axis of Vzz. These counts move charge from anions to cations, so they compare only between sites with like neighbours, and to about 0.03 electron. A positive imbalance makes Vzz more positive, but uneven p orbitals, which aren't counted, often outweigh it.", "At Si, a coarser mesh of k-points may change the gradient by up to a quarter, or by 0.04 × 10²¹ V/m² where it is small."]}, "run_times": {"this_property": ["r²SCAN single point with electric field gradients, 2 runs (32 atoms): 20 s (90 k-points) and 27 s (180 k-points) on 16 vCPUs.", "r²SCAN single point (32 atoms, 160 k-points): 45 s on 16 vCPUs (Intel Xeon).", "Together these used 25 vCPU-minutes."]}}